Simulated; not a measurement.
{"formula": "Sr2MnNpO6", "space_group": "P2_1/c", "property": "magnetic ground state among collinear orders", "method": {"name": "r²SCAN+U (U = 1.7 eV on Mn)", "program": "dft", "known_error": "On oxides and halides with a U in our tests, it told rightly whether a magnet has a net moment or is an antiferromagnet in 158 of 184, missed measured ordered moments by 0.3 μB on average, and gave an order to 10 of 11 that really have none."}, "notes": ["The moments are spins alone, and a site's is that within a sphere whose radius is about 0.4 of its atom's shortest bond.", "A label such as O1 counts that element's sites, in the structure's order.", "The values with spin–orbit coupling rest on a further run, with no atom moved and the spins started along c. All the others leave it out. A small change in an actinide's spin doesn't show that the coupling matters little.", "A partly filled 5f shell has several states in r²SCAN, and a calculation can end in one that is up to 0.1 eV per atom above the lowest, with another gap and another ranking of the magnetic orders.", "The moments on neptunium are the spins alone, without the orbital moment, which opposes the spin and is usually as large or larger. The real moments on neptunium, and their order, may be quite different, or they may vanish.", "The fillings of the 5f orbitals in these states weren't compared, so some of the difference between them may not be a coupling of the spins.", "r²SCAN puts the filled 5f levels of neptunium too high and the empty ones too low, so the real gap may be much wider than r²SCAN's, as it was by 1.5 to 2 eV in our tests of three dioxides.", "With spin–orbit coupling a gap in r²SCAN+U is usually too narrow, so it needn't be nearer the real one than the gap without."], "caution": "Some of these results are doubtful; see the notes after them.", "values": {"magnetic_order": "ferromagnetic", "kind_of_order_is_decided_in_this_method": true, "net_moment_μB_per_formula_unit": 6.0, "magnetisation_T": 0.5, "site_moments_μB": {"Mn": 4.1, "Np": 1.29, "O1": -0.04, "O2": -0.04, "O3": -0.04}, "with_spin_orbit": {"sizes_of_spin_moments_μB": {"Mn": 4.1, "Np": 1.2}, "net_spin_moment_μB_per_formula_unit": 5.93}, "without_it_on_the_same_k_points": {"sizes_of_spin_moments_μB": {"Mn": 4.1, "Np": 1.29}, "net_spin_moment_μB_per_formula_unit": 6.0}, "list_of_orders": [{"order": "parallel spins", "energy_meV_per_magnetic_atom": 0}, {"order": "spins opposed in half of the Mn–Np pairs at 4.11 Å, none at 4.13 Å and 2/5 of the Mn–Mn pairs at 5.82 Å", "energy_meV_per_magnetic_atom": 17.9}, {"order": "spins opposed in 1/4 of the Mn–Np pairs at 4.11 Å, 1/4 at 4.13 Å and 1/5 of the Mn–Mn pairs at 5.82 Å", "energy_meV_per_magnetic_atom": 27}, {"order": "Mn opposed to Np (spins opposed in all of the Mn–Np pairs at 4.11 Å, all at 4.13 Å and none of the Mn–Mn pairs at 5.82 Å) (0.7 μB on Np)", "energy_meV_per_magnetic_atom": 101}]}, "structure": {"cell": {"a": 5.807, "b": 5.862, "c": 10.05, "beta": 125.18}, "sites": [["Sr", "4e", 0.2414, 0.0365, 0.749], ["Mn", "2a", 0, 0, 0], ["Np", "2d", 0.5, 0, 0.5], ["O", "4e", 0.1773, 0.2073, 0.4613], ["O", "4e", 0.2516, 0.7165, 0.4581], ["O", "4e", 0.3309, 0.0209, 0.2539]], "relaxed_in": "r²SCAN+U (U = 1.7 eV on Mn)", "starting_structure": "a calculated one from the Alexandria database"}, "ground_state": {"method": "r²SCAN+U", "program": "dft", "energy_above_hull_meV_per_atom": 0}, "notes_on_the_results": {"notes": ["By their coarse meshes of k-points, the list's energies can be several meV off.", "The pairs that O bridges at over 140° are Mn–O–Np at 4.11 Å (155°) and 4.13 Å (154 to 155°).", "This is the lowest state found from 16 collinear starts. The list's distances and energies, per Mn or Np atom, are from rougher runs with fewer k-points, on the structure relaxed from parallel spins. With the two compared states relaxed and with the full k-points, the best other state of short period (spins opposed in none of the Mn–Np pairs at 4.11 Å, half at 4.13 Å and 3/5 of Mn–Mn at 5.82 Å) lies 31 meV per Mn or Np atom higher. An order that turns over less often, as with two layers up and two down, or unevenly, as with one spin in four, lies closer to parallel spins, at +17.2 meV per Mn or Np atom with the full k-points, but isn't counted as the best other state. At least one more order whose period is longer than the shortest in its direction lies closer too, and isn't counted either. The list leaves out further states, from +33 up."]}}